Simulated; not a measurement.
{"formula": "AgCl", "space_group": "Fm-3m", "property": "spin–orbit splittings at the band edges", "method": {"name": "r²SCAN with spin–orbit coupling", "program": "our DFT code", "known_error": "In our tests on 11 semiconductors with no atom heavier than tellurium, r²SCAN's split-off energies were typically 5% under the measured ones (in Carrier and Wei, arXiv:cond-mat/0403409), while its gaps are usually too narrow, and its spin splittings have had only one test against measurement (Sakano et al., arXiv:1205.3005)."}, "notes": ["The bands, and so the gap, were made self-consistent with spin–orbit coupling, with no atom moved.", "The crystal has an inversion, which with time reversal keeps every level twofold, so no band's spins are split.", "The remaining notes are on the crystal's structure and ground state.", "r²SCAN puts Cu's and Ag's filled d levels too high, so such a compound's gap is typically 1 to 2 eV too narrow, and can close."], "caution": "The crystal's structure or ground state is in some doubt; see the notes after the results.", "values": {"r²SCAN_gap_without_the_coupling_eV": 1.48, "r²SCAN_gap_with_the_coupling_eV": 1.43, "valence_top_at": "L", "conduction_bottom_at": "Γ", "valence_spin_splitting_meV": 0, "valence_spin_splitting_coefficient_α_eV_Å": 0, "conduction_spin_splitting_meV": 0, "conduction_spin_splitting_coefficient_α_eV_Å": 0}, "measured": ["The measured band gap is 3.25 eV, an indirect gap, at 4.2 K, by optical absorption, on a pure crystal, taken here to be of the form with space group Fm-3m (Joesten, thesis, 1966).", "A measured gap includes the effects of vibrations and of spin–orbit coupling, which usually narrow it, and an optical one is lower again by the exciton's binding. Where the gap is indirect, a value that isn't said to be direct or indirect may be the lowest direct gap.", "Measured: band gap 3.25 eV."], "structure": {"cell": {"a": 5.546}, "sites": [["Ag", "4a", 0, 0, 0], ["Cl", "4b", 0.5, 0.5, 0.5]], "relaxed_in": "r²SCAN", "starting_structure": "a measured one from the Crystallography Open Database"}, "ground_state": {"method": "r²SCAN", "program": "our DFT code", "energy_above_hull_meV_per_atom": 0, "magnetic_order": "none"}, "notes_on_the_results": {"notes": ["Without the coupling, neither edge is a threefold level that lies clear of the other bands, so no split-off energy is given.", "The remaining notes are on the crystal's structure and ground state.", "Only estimates put some other structures of this formula higher, so one may still be lower. They rest partly on a stored DFT result in VASP's r²SCAN+rVV10, shifted by a fit to the scale of our DFT code's r²SCAN, and partly on structures that a learned potential relaxed, and DFT didn't."]}, "run_times": {"this_property": ["Our DFT code, r²SCAN+SOC single point with band energies (2 atoms, 6×6×6 k-mesh, with a search for the band edges over many further k-points): 4 s on 4 vCPUs (Intel Xeon)."]}}